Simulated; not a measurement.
{"pair": "Ag–Tl", "atomic_numbers": [47, 81], "series": ["Short-range repulsion between Ag and another atom", "Short-range repulsion between Tl and another atom"], "about": "The energy of two neutral atoms as they're pushed together, over that of the separate atoms in the same method. It sets how an ion scatters and slows in plasma etching, sputtering and implantation. Each value is that of the lowest electronic state found with the nuclei at rest. A real collision can be too fast to stay in that state, and can eject electrons, and in a solid the neighbours change the last few eV.", "method": "All-electron calculations in PySCF, spin-unrestricted, with scalar relativity (spin-free X2C), Gaussian nuclei, density fitting and no spin–orbit coupling. The basis is Dyall's uncontracted all-electron triple-zeta one, to which we added even-tempered diffuse functions, and d and f functions in its gaps. It has no counterpoise correction. Of the functionals, r²SCAN is the main one, and only ωB97M-V has a term for dispersion.", "search": "At each distance r²SCAN searched the spins and the numbers of filled σ, π, δ and φ orbitals, in the like double-zeta basis, with real orbitals and the symmetry C2v. It moved one electron at a time, tried the neighbouring distances' configurations and orbitals, and tried opposite spins on the two atoms. The other methods ranked up to twelve of its configurations within 2 eV of its lowest, in that basis. Its own lowest few and each of theirs were then run in the triple-zeta basis, where each method gives its lowest. They all start from r²SCAN's orbitals, so they can miss a state that it puts higher or lacks, as where Hartree–Fock would part the two spins further, or slide into another of the same symmetry. No solution's stability was tested, so one may be a saddle point, and too high. For each free atom, up to eight within 2 eV were run in every method. A d-block atom was also run from every high-spin filling of its s and d orbitals, and of their hybrids. Under about 100 eV, Hartree–Fock then made a like search of its own for the pair, and gives the lower of its two results. MP2 and CCSD(T) weren't run on that search's states.", "correlated_methods": "CCSD(T) is unrestricted MP2 in the triple-zeta basis, plus the difference between CCSD(T) and MP2 in the double-zeta one, without its highest empty orbitals. For the pair it's the lowest over the configurations that are lowest in r²SCAN, ωB97M-V or MP2. A run with an amplitude over 0.6 has broken down, and isn't counted, for the pair or for an atom. CCSD(T) also needs the same Hartree–Fock determinant in both bases. So under 100 eV it isn't given where a jump in the difference between their MP2 correlation energies suggests otherwise, as at about 0.2% of points. MP2 and CCSD(T) correlate the outer 24 of the 128 electrons, and are given only at distances where a gap still lies between those and the rest. In MP2 tests of four heavy pairs that freeze shallow shells, that raised the repulsion by up to 4% at 20 to 110 eV, and by up to 16% at a few eV.", "formulas": "ZBL, Kr–C and Molière aren't calculations of this pair. They're the general screened Coulomb formulas that simulators of sputtering and implantation use, with the last two on Firsov's screening length, as in SDTrimSP's manual (Mutzke et al., report IPP 2019-02).", "numerical_checks": "A sample of 89 pairs was searched again, about twice as widely. Atoms with open d shells are the hardest to search, and there is one such atom in 39 of those pairs, and two in 14. Of the sample's 1845 distances, the second search was over 0.05 eV lower at 5 (at worst by 0.08 eV, for Mg–La at 2.2 Å, or 4% of its energy of 2.11 eV), and the first at 4 (at worst by 0.12 eV, for Br–Zr at 2 Å, or 7.1% of its energy of -1.67 eV). At 24 test geometries of 12 pairs, a much finer grid, exact integrals on the same density, and dropping fewer nearly dependent functions each moved r²SCAN's repulsion by at most 0.004 eV, and at most 0.7%.", "lab_check": "This sort of pair hasn't been checked against measurements, which we have only for pairs of noble gases. Pairs of noble gases missed our check against 26 curves of 14 pairs, which were fitted to the scattering of fast beams between 1954 and 1974, and mostly come from one review (Leonas, Sov. Phys. Usp. 15, 266 (1973)). At the middles of those curves, from 0.4 to 78 eV, r²SCAN's closest approach is off by a mean 5.4% (the mark was 5%, the signed mean is +3.7% and the worst 13%), CCSD(T)'s by 5.4% and the ZBL formula's by 9.7%. In its changes between pairs, of a mean 0.61 Å, r²SCAN is off by 21% (the mark was a third), with the right sign in 219 of the 222 over 0.1 Å.", "doubts": ["All the methods lack spin–orbit coupling, which is strong in Tl. In rough tests of six pairs with W, Pt, Pb or Bi (smeared r²SCAN without spin, in the double-zeta basis), it raised the repulsion by 8 to 48% at 2 to 5 eV, and moved it by up to 5% near 35 eV, and by at most 0.6% over 200 eV. So the last few eV are probably too low, and the free atom's spin needn't be the real one's."], "free_atoms_in_r²SCAN": {"Ag": {"spin": 1, "highest_filled_level_eV": -4.94}, "Tl": {"spin": 1, "highest_filled_level_eV": -2.89}}, "energies_eV": [{"distance_Å": 0.4, "r²SCAN": 8407.1, "LDA": 8384.4, "PBE0": 8401.2, "ωB97M-V": 8406.1, "Hartree–Fock": 8417.6, "ZBL": 9157.0, "Kr–C": 7952.5, "Molière": 9642.5}, {"distance_Å": 0.45, "r²SCAN": 5870.4, "LDA": 5852.0, "PBE0": 5866.2, "ωB97M-V": 5870.2, "Hartree–Fock": 5880.3, "ZBL": 6449.5, "Kr–C": 5528.7, "Molière": 6964.2}, {"distance_Å": 0.5, "r²SCAN": 4235.5, "LDA": 4220.4, "PBE0": 4232.6, "ωB97M-V": 4235.9, "Hartree–Fock": 4244.6, "ZBL": 4647.0, "Kr–C": 3931.3, "Molière": 5105.5}, {"distance_Å": 0.6, "r²SCAN": 2365.9, "LDA": 2353.8, "PBE0": 2363.8, "ωB97M-V": 2366.3, "Hartree–Fock": 2374.9, "ZBL": 2543.2, "Kr–C": 2096.3, "Molière": 2832.9}, {"distance_Å": 0.7, "r²SCAN": 1368.6, "LDA": 1359.1, "PBE0": 1367.0, "ωB97M-V": 1369.3, "Hartree–Fock": 1376.1, "ZBL": 1467.5, "Kr–C": 1178.7, "Molière": 1619.7}, {"distance_Å": 0.8, "r²SCAN": 811.8, "LDA": 804.8, "PBE0": 810.9, "ωB97M-V": 812.6, "Hartree–Fock": 817.8, "ZBL": 880.9, "Kr–C": 688.1, "Molière": 945.9}, {"distance_Å": 0.9, "r²SCAN": 501.2, "LDA": 496.0, "PBE0": 500.8, "ωB97M-V": 502.0, "Hartree–Fock": 506.3, "MP2": 503.5, "CCSD(T)": 504.2, "ZBL": 545.9, "Kr–C": 412.6, "Molière": 561.2}, {"distance_Å": 1.0, "r²SCAN": 320.6, "LDA": 316.5, "PBE0": 320.5, "ωB97M-V": 321.5, "Hartree–Fock": 325.3, "MP2": 322.3, "ZBL": 347.4, "Kr–C": 252.3, "Molière": 337.2}, {"distance_Å": 1.1, "r²SCAN": 207.7, "LDA": 204.4, "PBE0": 207.9, "ωB97M-V": 208.7, "Hartree–Fock": 212.2, "MP2": 208.9, "CCSD(T)": 209.7, "ZBL": 226.4, "Kr–C": 156.6, "Molière": 204.6}, {"distance_Å": 1.2, "r²SCAN": 136.1, "LDA": 133.3, "PBE0": 136.5, "ωB97M-V": 137.2, "Hartree–Fock": 140.6, "MP2": 136.9, "CCSD(T)": 137.8, "ZBL": 150.7, "Kr–C": 98.24, "Molière": 125.2}, {"distance_Å": 1.3, "r²SCAN": 89.52, "LDA": 87.16, "PBE0": 89.92, "ωB97M-V": 90.53, "Hartree–Fock": 93.45, "MP2": 89.95, "CCSD(T)": 90.79, "ZBL": 102.2, "Kr–C": 62.18, "Molière": 77.15}, {"distance_Å": 1.4, "r²SCAN": 58.59, "LDA": 56.59, "PBE0": 58.94, "ωB97M-V": 59.47, "Hartree–Fock": 61.72, "MP2": 58.46, "CCSD(T)": 59.34, "ZBL": 70.59, "Kr–C": 39.63, "Molière": 47.82}, {"distance_Å": 1.5, "r²SCAN": 37.8, "LDA": 36.19, "PBE0": 38.17, "ωB97M-V": 38.58, "Hartree–Fock": 40.48, "MP2": 37.56, "CCSD(T)": 38.33, "ZBL": 49.51, "Kr–C": 25.41, "Molière": 29.8}, {"distance_Å": 1.6, "r²SCAN": 24.21, "LDA": 22.53, "PBE0": 24.56, "ωB97M-V": 24.9, "Hartree–Fock": 26.51, "MP2": 23.68, "CCSD(T)": 24.43, "ZBL": 35.21, "Kr–C": 16.37, "Molière": 18.65}, {"distance_Å": 1.8, "r²SCAN": 8.957, "LDA": 7.636, "PBE0": 9.321, "ωB97M-V": 9.549, "Hartree–Fock": 11.34, "MP2": 8.496, "CCSD(T)": 9.098, "ZBL": 18.46, "Kr–C": 6.875, "Molière": 7.387}, {"distance_Å": 2.0, "r²SCAN": 2.396, "LDA": 1.31, "PBE0": 2.736, "ωB97M-V": 2.885, "Hartree–Fock": 4.783, "MP2": 2.062, "CCSD(T)": 2.517, "ZBL": 10.06, "Kr–C": 2.925, "Molière": 2.962}, {"distance_Å": 2.2, "r²SCAN": -0.373, "LDA": -1.295, "PBE0": -0.08, "ωB97M-V": 0.009, "Hartree–Fock": 1.731, "MP2": -0.59, "CCSD(T)": -0.267, "ZBL": 5.638, "Kr–C": 1.257, "Molière": 1.2}, {"distance_Å": 2.4, "r²SCAN": -1.477, "LDA": -2.278, "PBE0": -1.237, "ωB97M-V": -1.188, "Hartree–Fock": 0.366, "MP2": -1.603, "CCSD(T)": -1.388, "ZBL": 3.229, "Kr–C": 0.545, "Molière": 0.49}], "closest_approach": {"about": "The turning point of a head-on collision with that energy in the centre-of-mass frame, by interpolating each method's energies.", "values": [{"energy_eV": 1, "distance_Å": {"r²SCAN": 2.079, "LDA": 2.017, "PBE0": 2.101, "ωB97M-V": 2.11, "Hartree–Fock": 2.281, "MP2": 2.06, "CCSD(T)": 2.087, "ZBL": 2.838, "Kr–C": 2.255, "Molière": 2.241}, "formulas'_errors_in_%_of_r²SCAN's_distance": {"ZBL": 36.5, "Kr–C": 8.4, "Molière": 7.8}, "of_the_methods_but_Hartree–Fock": {"spread_in_%_of_r²SCAN's_distance": 4.5, "against_ZBL": "all stop the atoms closer together"}}, {"energy_eV": 3, "distance_Å": {"r²SCAN": 1.972, "LDA": 1.927, "PBE0": 1.988, "ωB97M-V": 1.995, "Hartree–Fock": 2.099, "MP2": 1.957, "CCSD(T)": 1.978, "ZBL": 2.427, "Kr–C": 1.994, "Molière": 1.997}, "formulas'_errors_in_%_of_r²SCAN's_distance": {"ZBL": 23.1, "Kr–C": 1.1, "Molière": 1.3}, "of_the_methods_but_Hartree–Fock": {"spread_in_%_of_r²SCAN's_distance": 3.4, "against_ZBL": "all stop the atoms closer together"}}, {"energy_eV": 10, "distance_Å": {"r²SCAN": 1.779, "LDA": 1.754, "PBE0": 1.786, "ωB97M-V": 1.791, "Hartree–Fock": 1.83, "MP2": 1.77, "CCSD(T)": 1.782, "ZBL": 2.002, "Kr–C": 1.713, "Molière": 1.734}, "formulas'_errors_in_%_of_r²SCAN's_distance": {"ZBL": 12.5, "Kr–C": -3.7, "Molière": -2.5}, "of_the_methods_but_Hartree–Fock": {"spread_in_%_of_r²SCAN's_distance": 2.1, "against_ZBL": "all stop the atoms closer together"}}, {"energy_eV": 30, "distance_Å": {"r²SCAN": 1.552, "LDA": 1.54, "PBE0": 1.555, "ωB97M-V": 1.558, "Hartree–Fock": 1.571, "MP2": 1.549, "CCSD(T)": 1.555, "ZBL": 1.648, "Kr–C": 1.462, "Molière": 1.499}, "formulas'_errors_in_%_of_r²SCAN's_distance": {"ZBL": 6.2, "Kr–C": -5.8, "Molière": -3.5}, "of_the_methods_but_Hartree–Fock": {"spread_in_%_of_r²SCAN's_distance": 1.1, "against_ZBL": "all stop the atoms closer together"}}, {"energy_eV": 100, "distance_Å": {"r²SCAN": 1.274, "LDA": 1.268, "PBE0": 1.275, "ωB97M-V": 1.276, "Hartree–Fock": 1.284, "MP2": 1.275, "CCSD(T)": 1.277, "ZBL": 1.306, "Kr–C": 1.196, "Molière": 1.246}, "formulas'_errors_in_%_of_r²SCAN's_distance": {"ZBL": 2.5, "Kr–C": -6.1, "Molière": -2.1}, "of_the_methods_but_Hartree–Fock": {"spread_in_%_of_r²SCAN's_distance": 0.7, "against_ZBL": "all stop the atoms closer together"}}, {"energy_eV": 300, "distance_Å": {"r²SCAN": 1.015, "LDA": 1.012, "PBE0": 1.015, "ωB97M-V": 1.016, "Hartree–Fock": 1.019, "MP2": 1.016, "CCSD(T)": 1.016, "ZBL": 1.034, "Kr–C": 0.964, "Molière": 1.023}, "formulas'_errors_in_%_of_r²SCAN's_distance": {"ZBL": 1.8, "Kr–C": -5.0, "Molière": 0.8}, "of_the_methods_but_Hartree–Fock": {"spread_in_%_of_r²SCAN's_distance": 0.4, "against_ZBL": "all stop the atoms closer together"}}, {"energy_eV": 1000, "distance_Å": {"r²SCAN": 0.759, "LDA": 0.758, "PBE0": 0.759, "ωB97M-V": 0.759, "Hartree–Fock": 0.761, "ZBL": 0.775, "Kr–C": 0.73, "Molière": 0.79}, "formulas'_errors_in_%_of_r²SCAN's_distance": {"ZBL": 2.0, "Kr–C": -3.9, "Molière": 4.0}, "of_the_methods_but_Hartree–Fock": {"spread_in_%_of_r²SCAN's_distance": 0.2, "against_ZBL": "all stop the atoms closer together"}}, {"energy_eV": 3000, "distance_Å": {"r²SCAN": 0.558, "LDA": 0.557, "PBE0": 0.558, "ωB97M-V": 0.558, "Hartree–Fock": 0.559, "ZBL": 0.572, "Kr–C": 0.542, "Molière": 0.59}, "formulas'_errors_in_%_of_r²SCAN's_distance": {"ZBL": 2.4, "Kr–C": -2.9, "Molière": 5.7}, "of_the_methods_but_Hartree–Fock": {"spread_in_%_of_r²SCAN's_distance": 0.1, "against_ZBL": "all stop the atoms closer together"}}]}, "momentum_transfer_cross_section": {"about": "The classical scattering integral of 1 − cos θ over the impact area, at that energy in the centre-of-mass frame, by our own quadrature. A calculated curve counts only where it's positive, so the pair's attraction is left out. The nuclear stopping is the energy that the moving atom loses to one at rest, integrated over the impact area, and so is that area times half its loss in a head-on collision. It's for the elements' mean masses, and leaves out electronic stopping.", "values": [{"energy_eV": 100, "area_Å²": {"r²SCAN": 5.81, "LDA": 5.75, "PBE0": 5.81, "ωB97M-V": 5.83, "Hartree–Fock": 5.87, "MP2": 5.81, "CCSD(T)": 5.83, "ZBL": 6.14, "Kr–C": 5.07, "Molière": 5.43}, "formulas'_errors_in_%_of_r²SCAN's_area": {"ZBL": 5.8, "Kr–C": -12.8, "Molière": -6.4}, "nuclear_stopping": {"Ag on Tl": {"energy_in_the_laboratory_eV": 153, "eV_Å²": {"r²SCAN": 401.0, "ZBL": 424.0}}, "Tl on Ag": {"energy_in_the_laboratory_eV": 289, "eV_Å²": {"r²SCAN": 760.0, "ZBL": 804.0}}}}, {"energy_eV": 300, "area_Å²": {"r²SCAN": 3.8, "LDA": 3.78, "PBE0": 3.8, "ωB97M-V": 3.81, "Hartree–Fock": 3.83, "MP2": 3.81, "CCSD(T)": 3.82, "ZBL": 3.91, "Kr–C": 3.38, "Molière": 3.75}, "formulas'_errors_in_%_of_r²SCAN's_area": {"ZBL": 3.0, "Kr–C": -11.2, "Molière": -1.4}, "nuclear_stopping": {"Ag on Tl": {"energy_in_the_laboratory_eV": 458, "eV_Å²": {"r²SCAN": 787.0, "ZBL": 811.0}}, "Tl on Ag": {"energy_in_the_laboratory_eV": 868, "eV_Å²": {"r²SCAN": 1490.0, "ZBL": 1540.0}}}}, {"energy_eV": 1000, "area_Å²": {"r²SCAN": 2.18, "LDA": 2.17, "PBE0": 2.18, "ωB97M-V": 2.18, "Hartree–Fock": 2.19, "ZBL": 2.26, "Kr–C": 2.0, "Molière": 2.31}, "formulas'_errors_in_%_of_r²SCAN's_area": {"ZBL": 3.6, "Kr–C": -8.2, "Molière": 6.0}, "nuclear_stopping": {"Ag on Tl": {"energy_in_the_laboratory_eV": 1528, "eV_Å²": {"r²SCAN": 1510.0, "ZBL": 1560.0}}, "Tl on Ag": {"energy_in_the_laboratory_eV": 2895, "eV_Å²": {"r²SCAN": 2850.0, "ZBL": 2960.0}}}}, {"energy_eV": 3000, "area_Å²": {"r²SCAN": 1.22, "LDA": 1.22, "PBE0": 1.22, "ωB97M-V": 1.22, "Hartree–Fock": 1.23, "ZBL": 1.27, "Kr–C": 1.14, "Molière": 1.35}, "formulas'_errors_in_%_of_r²SCAN's_area": {"ZBL": 4.0, "Kr–C": -6.9, "Molière": 10.3}, "nuclear_stopping": {"Ag on Tl": {"energy_in_the_laboratory_eV": 4583, "eV_Å²": {"r²SCAN": 2540.0, "ZBL": 2640.0}}, "Tl on Ag": {"energy_in_the_laboratory_eV": 8684, "eV_Å²": {"r²SCAN": 4810.0, "ZBL": 5000.0}}}}]}, "electronic_states": {"about": "In r²SCAN. The screening is the energy as a share of the bare nuclei's repulsion. The spin is the excess of electrons with one spin over those with the other, or 2S. Where S² is well over S(S + 1), the determinant mixes several spin states, and its spin needn't be the true ground state's. Other methods' spins are given where their lowest configuration's differs. A dipole is positive if the second atom's end is. The next configuration's energy is over the lowest's, and is given only where one that was run lies within 1 eV. It has to differ in its numbers of σ, π, δ or φ electrons, or of doubly filled orbitals.", "values": [{"distance_Å": 0.4, "screening": 0.0613, "electrons": "44 σ, 52 π, 24 δ, 8 φ", "spin": 0, "S²": 0.0, "highest_filled_level_eV": -5.65, "dipole_D": 0.61, "starts_tried": 6}, {"distance_Å": 0.45, "screening": 0.0482, "electrons": "44 σ, 52 π, 24 δ, 8 φ", "spin": 0, "S²": 0.0, "highest_filled_level_eV": -5.82, "dipole_D": -3.17, "starts_tried": 13}, {"distance_Å": 0.5, "screening": 0.0386, "electrons": "45 σ, 52 π, 24 δ, 7 φ", "spin": 2, "S²": 2.01, "highest_filled_level_eV": -5.98, "dipole_D": -0.94, "starts_tried": 21}, {"distance_Å": 0.6, "screening": 0.0259, "electrons": "46 σ, 52 π, 24 δ, 6 φ", "spin": 2, "S²": 2.01, "highest_filled_level_eV": -1.91, "dipole_D": 2.03, "next_configuration_eV": 0.61, "starts_tried": 24}, {"distance_Å": 0.7, "screening": 0.0175, "electrons": "46 σ, 54 π, 24 δ, 4 φ", "spin": 2, "S²": 2.01, "highest_filled_level_eV": -3.36, "dipole_D": 1.2, "next_configuration_eV": 0.93, "starts_tried": 20}, {"distance_Å": 0.8, "screening": 0.0118, "electrons": "46 σ, 54 π, 24 δ, 4 φ", "spin": 2, "S²": 2.01, "highest_filled_level_eV": -4.5, "dipole_D": 0.91, "starts_tried": 12}, {"distance_Å": 0.9, "screening": 0.00823, "electrons": "46 σ, 54 π, 24 δ, 4 φ", "spin": 2, "S²": 2.01, "highest_filled_level_eV": -6.3, "dipole_D": 1.3, "starts_tried": 11}, {"distance_Å": 1.0, "screening": 0.00585, "electrons": "45 σ, 55 π, 24 δ, 4 φ", "spin": 2, "S²": 2.01, "highest_filled_level_eV": -6.38, "dipole_D": -1.05, "next_configuration_eV": 0.62, "starts_tried": 12}, {"distance_Å": 1.1, "screening": 0.00417, "electrons": "46 σ, 54 π, 24 δ, 4 φ", "spin": 2, "S²": 2.02, "highest_filled_level_eV": -5.5, "dipole_D": 1.67, "next_configuration_eV": 0.33, "starts_tried": 12}, {"distance_Å": 1.2, "screening": 0.00298, "electrons": "46 σ, 54 π, 24 δ, 4 φ", "spin": 2, "S²": 2.01, "highest_filled_level_eV": -5.57, "dipole_D": 1.32, "starts_tried": 15}, {"distance_Å": 1.3, "screening": 0.00212, "electrons": "46 σ, 54 π, 24 δ, 4 φ", "spin": 2, "S²": 2.04, "highest_filled_level_eV": -4.76, "dipole_D": 0.11, "next_configuration_eV": 0.83, "starts_tried": 16}, {"distance_Å": 1.4, "screening": 0.0015, "electrons": "47 σ, 53 π, 24 δ, 4 φ", "spin": 2, "S²": 2.01, "highest_filled_level_eV": -4.35, "dipole_D": 0.63, "next_configuration_eV": 0.13, "starts_tried": 15}, {"distance_Å": 1.5, "screening": 0.00103, "electrons": "47 σ, 53 π, 24 δ, 4 φ", "spin": 2, "S²": 2.01, "highest_filled_level_eV": -4.03, "dipole_D": 0.58, "next_configuration_eV": 0.47, "starts_tried": 12}, {"distance_Å": 1.6, "screening": 0.000707, "electrons": "47 σ, 53 π, 24 δ, 4 φ", "spin": 2, "S²": 2.01, "highest_filled_level_eV": -3.82, "dipole_D": 0.48, "spin_in_other_methods": {"LDA": 0, "PBE0": 0, "ωB97M-V": 0, "MP2": 0, "CCSD(T)": 0}, "next_configuration_eV": 0.02, "starts_tried": 11}, {"distance_Å": 1.8, "screening": 0.000294, "electrons": "48 σ, 52 π, 24 δ, 4 φ", "spin": 0, "S²": 0.0, "highest_filled_level_eV": -4.14, "dipole_D": 0.92, "spin_in_other_methods": {"Hartree–Fock": 2}, "next_configuration_eV": 0.56, "starts_tried": 8}, {"distance_Å": 2.0, "screening": 8.74e-05, "electrons": "48 σ, 52 π, 24 δ, 4 φ", "spin": 0, "S²": 0.0, "highest_filled_level_eV": -4.27, "dipole_D": 0.97, "spin_in_other_methods": {"Hartree–Fock": 2}, "next_configuration_eV": 0.9, "starts_tried": 8}, {"distance_Å": 2.2, "screening": -1.5e-05, "electrons": "48 σ, 52 π, 24 δ, 4 φ", "spin": 0, "S²": 0.0, "highest_filled_level_eV": -4.32, "dipole_D": 1.13, "starts_tried": 8}, {"distance_Å": 2.4, "screening": -6.47e-05, "electrons": "48 σ, 52 π, 24 δ, 4 φ", "spin": 0, "S²": 0.0, "highest_filled_level_eV": -4.32, "dipole_D": 1.43, "starts_tried": 8}]}, "convergence_with_the_basis": [{"distance_Å": 0.6, "r²SCAN_eV": {"double_zeta": 2394.0, "triple_zeta": 2365.9, "quadruple_zeta": 2354.4}, "triple_over_quadruple_in_%": 0.5}, {"distance_Å": 1.0, "r²SCAN_eV": {"double_zeta": 327.3, "triple_zeta": 320.6, "quadruple_zeta": 318.6}, "triple_over_quadruple_in_%": 0.6}, {"distance_Å": 1.6, "r²SCAN_eV": {"double_zeta": 24.6, "triple_zeta": 24.21, "quadruple_zeta": 24.12}, "triple_over_quadruple_in_%": 0.4}, {"distance_Å": 2.0, "r²SCAN_eV": {"double_zeta": 2.45, "triple_zeta": 2.396, "quadruple_zeta": 2.377}, "triple_over_quadruple_in_%": 0.8}], "against_VASP": {"about": "How close VASP's PAW files can come. These are other runs than those above: r²SCAN without spin and with Fermi smearing of 0.3 eV, for the pair and its atoms, so that both codes treat spin and occupations alike. The values are free energies. VASP had its PBE-made files, a cubic box of 11 Å and the stated cutoff. Its error is against PySCF with all electrons, and includes those of its frozen cores, its overlapping spheres, its cutoff and its box, and that of PySCF's basis. The box's reached 3.5% in tests with Cs, at 3 eV. VASP's error is given as a percentage only where the all-electron repulsion is over 3 eV. A null is a run that didn't converge or finish, as VASP's may not where its spheres overlap far.", "values": [{"distance_Å": 1.1, "all_electrons_eV": 208.1, "VASP_eV": {"Ag and Tl at 400 eV": 5.776, "Ag_pv and Tl_d at 400 eV": 138.4, "Ag_sv_GW and Tl_sv_GW at 900 eV": 227.1}, "error_in_%": {"Ag and Tl at 400 eV": -97.2, "Ag_pv and Tl_d at 400 eV": -33.5, "Ag_sv_GW and Tl_sv_GW at 900 eV": 9.1}}, {"distance_Å": 1.2, "all_electrons_eV": 136.7, "VASP_eV": {"Ag and Tl at 400 eV": 2.872, "Ag_pv and Tl_d at 400 eV": 94.56, "Ag_sv_GW and Tl_sv_GW at 900 eV": 142.8}, "error_in_%": {"Ag and Tl at 400 eV": -97.9, "Ag_pv and Tl_d at 400 eV": -30.8, "Ag_sv_GW and Tl_sv_GW at 900 eV": 4.5}}, {"distance_Å": 1.3, "all_electrons_eV": 89.94, "VASP_eV": {"Ag and Tl at 400 eV": 2.736, "Ag_pv and Tl_d at 400 eV": 66.25, "Ag_sv_GW and Tl_sv_GW at 900 eV": 91.6}, "error_in_%": {"Ag and Tl at 400 eV": -97.0, "Ag_pv and Tl_d at 400 eV": -26.3, "Ag_sv_GW and Tl_sv_GW at 900 eV": 1.8}}, {"distance_Å": 1.4, "all_electrons_eV": 58.7, "VASP_eV": {"Ag and Tl at 400 eV": 3.709, "Ag_pv and Tl_d at 400 eV": 46.94, "Ag_sv_GW and Tl_sv_GW at 900 eV": 59.31}, "error_in_%": {"Ag and Tl at 400 eV": -93.7, "Ag_pv and Tl_d at 400 eV": -20.0, "Ag_sv_GW and Tl_sv_GW at 900 eV": 1.0}}, {"distance_Å": 1.5, "all_electrons_eV": 37.92, "VASP_eV": {"Ag and Tl at 400 eV": 4.668, "Ag_pv and Tl_d at 400 eV": 32.98, "Ag_sv_GW and Tl_sv_GW at 900 eV": 38.24}, "error_in_%": {"Ag and Tl at 400 eV": -87.7, "Ag_pv and Tl_d at 400 eV": -13.0, "Ag_sv_GW and Tl_sv_GW at 900 eV": 0.8}}, {"distance_Å": 1.6, "all_electrons_eV": 24.18, "VASP_eV": {"Ag and Tl at 400 eV": 5.009, "Ag_pv and Tl_d at 400 eV": 22.58, "Ag_sv_GW and Tl_sv_GW at 900 eV": 24.35}, "error_in_%": {"Ag and Tl at 400 eV": -79.3, "Ag_pv and Tl_d at 400 eV": -6.7, "Ag_sv_GW and Tl_sv_GW at 900 eV": 0.7}}, {"distance_Å": 1.8, "all_electrons_eV": 9.142, "VASP_eV": {"Ag and Tl at 400 eV": 3.684, "Ag_pv and Tl_d at 400 eV": 9.276, "Ag_sv_GW and Tl_sv_GW at 900 eV": 9.199}, "error_in_%": {"Ag and Tl at 400 eV": -59.7, "Ag_pv and Tl_d at 400 eV": 1.5, "Ag_sv_GW and Tl_sv_GW at 900 eV": 0.6}}, {"distance_Å": 2.0, "all_electrons_eV": 2.648, "VASP_eV": {"Ag and Tl at 400 eV": 1.411, "Ag_pv and Tl_d at 400 eV": 2.759, "Ag_sv_GW and Tl_sv_GW at 900 eV": 2.664}}, {"distance_Å": 2.2, "all_electrons_eV": -0.096, "VASP_eV": {"Ag and Tl at 400 eV": -0.327, "Ag_pv and Tl_d at 400 eV": -0.061, "Ag_sv_GW and Tl_sv_GW at 900 eV": -0.093}}, {"distance_Å": 2.4, "all_electrons_eV": -1.191, "VASP_eV": {"Ag and Tl at 400 eV": -1.255, "Ag_pv and Tl_d at 400 eV": -1.183, "Ag_sv_GW and Tl_sv_GW at 900 eV": -1.19}}]}, "run_times": ["a free atom's levels in PySCF, in r²SCAN and then Hartree–Fock, to choose its frozen core, 2 runs (1 atoms): 4 to 9 s each on 16 vCPUs (AMD EPYC).", "all-electron runs of a free atom in PySCF: a search of its configurations in r²SCAN, and then LDA, PBE0, ωB97M-V, Hartree–Fock, MP2 and CCSD(T), 2 runs (1 atoms): 29 to 54 s each on 16 vCPUs (AMD EPYC).", "all-electron runs of the pair at each distance in PySCF: a search of its configurations in r²SCAN, and then LDA, PBE0, ωB97M-V, Hartree–Fock, MP2 and CCSD(T) (2 atoms): 7,473 s on 32 vCPUs (Intel Xeon).", "a search of the pair's configurations, in all-electron Hartree–Fock in PySCF (2 atoms): 2,739 s on 32 vCPUs (AMD EPYC).", "all-electron runs of a free atom in PySCF, from each high-spin filling of its s and d orbitals: r²SCAN, LDA, PBE0, ωB97M-V, Hartree–Fock, MP2 and CCSD(T) (1 atoms): 32 s on 16 vCPUs (Intel Xeon).", "all-electron r²SCAN single points without spin in PySCF, of the pair and its atoms (2 atoms): 500 s on 16 vCPUs (Intel Xeon)."]}